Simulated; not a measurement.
{"formula": "Sc3Ge2", "space_group": "R-3", "property": "Bader charges", "method": {"name": "r²SCAN, with Bader's analysis of the density", "program": "our DFT code", "known_error": "In our tests on over 100 crystals, our DFT code's and VASP's mean charges of an element differed by 0.01 e in the median, and by about 0.3 e at most, in perchlorates, where our DFT code's match a calculation with all the electrons."}, "notes": ["Sites are numbered by element in the order of the structure's list, and are given only where an element's atoms differ by 0.05 e or more.", "A Bader charge is not an oxidation state: in a salt it's usually smaller, and in an alloy it also counts how the atoms share the space.", "Our own script averages the atoms' charges, and gives any maximum of the density on a bond between two like atoms of a non-metal or metalloid to those atoms.", "Electrons between the atoms, as in an electride, count as an atom's unless the density has a maximum there."], "values": {"mean_charges_e": {"Sc": 1.44, "Ge": -2.15}, "charges_of_unlike_sites_e": {"Sc1": 1.46, "Sc2": 1.49, "Sc3": 1.41}, "mean_basin_volumes_Å3": {"Sc": 13.4, "Ge": 32.3}}, "structure": {"cell": {"a": 8.046, "c": 16.791}, "sites": [["Sc", "3a", 0, 0, 0], ["Sc", "6c", 0, 0, 0.1808], ["Sc", "18f", 0.0011, 0.2581, 0.4129], ["Ge", "18f", 0.0116, 0.3925, 0.579]], "relaxed_in": "r²SCAN", "starting_structure": "a calculated one from the Open Quantum Materials Database"}, "ground_state": {"method": "r²SCAN", "program": "our DFT code", "energy_above_hull_meV_per_atom": 76, "magnetic_order": "none"}, "run_times": {"this_property": ["Our DFT code, r²SCAN single point with Bader charges (15 atoms, 324 k-points): 17 s on 16 vCPUs (AMD EPYC)."]}}